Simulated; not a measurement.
{"formula": "Cu2NiO2", "space_group": "C2/c", "property": "altermagnetism and spin splitting", "method": {"name": "r²SCAN", "program": "dft", "known_error": "Its classing of a given order agreed with a second analysis for all 137 antiferromagnets in our tests, so it is as sure as the calculated order and structure."}, "notes": ["The remaining notes are on the crystal's structure and ground state.", "r²SCAN binds monovalent Cu in oxides too weakly against divalent Cu and the metal, by about 0.1 eV for each Cu atom in our test against measurement. So it makes Cu₂O unstable against CuO and Cu, though the real one is stable.", "r²SCAN can choose the wrong magnetic order, or give one to a crystal that really has none."], "caution": "The crystal's structure or ground state is in some doubt; see the notes after the results.", "values": {"is_altermagnet": false, "largest_spin_moment_within_a_sphere_μB": 1.47}, "structure": {"cell": {"a": 7.476, "b": 8.284, "c": 5.257, "beta": 130.43}, "sites": [["Cu", "4a", 0, 0, 0], ["Cu", "4c", 0.25, 0.25, 0], ["Ni", "4e", 0, 0.4277, 0.25], ["O", "8f", 0.1977, 0.4192, 0.7321]], "relaxed_in": "r²SCAN", "starting_structure": "a calculated one from the Alexandria database"}, "ground_state": {"method": "r²SCAN", "program": "dft", "energy_above_hull_meV_per_atom": 157, "magnetic_order": "antiferromagnetic"}, "notes_on_the_results": {"notes": ["In the calculated order, spins are parallel out to 2.89 Å, and opposed in all of the Ni–Ni pairs at 4.10 Å and in none at 5.26 Å. The real crystal's pattern can be another.", "It isn't an altermagnet, since a translation takes one spin's atoms to the other's, which makes the two spins' bands the same at every k-point. None of the orders that were searched is one.", "The remaining notes are on the crystal's structure and ground state.", "Another structure of this formula, one built by analogy with a form of Ag₂NiO₂, in space group R-3m, lies 14 meV per atom below the crystal.", "Without a U, the gap in r²SCAN of a compound with moments on an open d shell can be several times too narrow."]}}